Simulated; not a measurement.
{"formula": "Ba3PoSe2", "space_group": "P-3m1", "property": "effective masses", "method": {"name": "r²SCAN+rVV10 without spin–orbit coupling or phonons, as the bare bands' conductivity masses, averaged over each edge's carriers at 300 K", "program": "The DFT code and BoltzTraP2 26.3.1", "known_error": "Without spin–orbit coupling, masses in compounds of Tl, Pb, Bi, Po or At can be far off, and in our tests on two lead chalcogenides were about four times the measured ones or more."}, "notes": ["A carrier's mass is the harmonic mean over directions.", "The distance to the next band is the least at one k-point, among the states within 0.1 eV of the edge.", "Spin–orbit coupling on its heavy atoms can change the masses markedly.", "Spin–orbit coupling splits a degenerate valence top, and can make the holes' density-of-states mass lighter.", "The remaining notes are on the crystal's structure and ground state.", "Nearly all the compounds of Po from which the hull is built are copies of like elements' compounds, so a missing competing phase is likelier than usual.", "Without spin–orbit coupling, the gap in r²SCAN+rVV10 of a compound of Pb, Bi or Po can be far wider than the real one, as it is in PbTe and Bi₂Te₃.", "With spin–orbit coupling a gap in r²SCAN+rVV10 is usually too narrow, so it needn't be nearer the real one than the gap without."], "values": {"electron_mass_mₑ": 0.41, "electron_masses_by_direction_mₑ": {"in the ab plane": 0.4, "along c": 0.42}, "electron_density_of_states_mass_mₑ": 1.0, "effective_density_of_conduction_states_at_300_K_per_cm3": 2.5e+19, "conduction_bottom_at": "M", "distance_to_the_next_conduction_band_eV": 1.27, "hole_mass_mₑ": 1.0, "hole_masses_by_direction_mₑ": {"in the ab plane": 0.81, "along c": 2.5}, "hole_density_of_states_mass_mₑ": 1.7, "effective_density_of_valence_states_at_300_K_per_cm3": 5.6e+19, "valence_top_at": "Γ", "distance_to_the_next_valence_band_eV": 0.0}, "structure": {"cell": {"a": 4.789, "c": 11.789}, "sites": [["Ba", "1a", 0, 0, 0], ["Ba", "2d", "1/3", "2/3", 0.3155], ["Po", "1b", 0, 0, 0.5], ["Se", "2d", "1/3", "2/3", 0.842]], "relaxed_in": "r²SCAN+rVV10", "starting_structure": "a guess, made by putting other elements into another crystal's structure, with its cell estimated from like compounds, by learned potentials and a fit to DFT's volumes"}, "ground_state": {"method": "r²SCAN+rVV10", "program": "dft", "energy_above_hull_meV_per_atom": 18, "magnetic_order": "none"}, "notes_on_the_results": {"notes": ["Two bands meet at the valence top, to within 5 meV."]}, "run_times": {"this_property": ["r²SCAN+rVV10 single point with band energies (6 atoms, 50 k-points, bands at 31 k-points): 17 s on 4 vCPUs (Intel Xeon).", "r²SCAN+rVV10 single point with band energies, 5 runs (6 atoms, 50 k-points): from 13 s (bands at 175 k-points) to 27 s (bands at 320 k-points) on 16 vCPUs (Intel Xeon), summing to 98 s.", "BoltzTraP2, band interpolation and Boltzmann transport (6 atoms, 4 bands, 657 irreducible k-points): 14 s on 4 vCPUs (AMD EPYC).", "Together these used 28 vCPU-minutes."]}}